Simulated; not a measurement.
{"formula": "Ag7Au2In2", "space_group": "C2/m", "property": "plasma frequency and Fermi velocity", "method": {"name": "r²SCAN", "program": "The DFT code and BoltzTraP2 26.3.1", "known_error": "In our tests on 28 metals, its plasma frequencies missed the measured ones by 13% in the median and were mostly too high, most of all in the magnets Fe and FeSn, at 1.7 and 2.6 times the measured."}, "notes": ["BoltzTraP2 interpolated the bands from 2076 irreducible k-points. The sums over the Fermi surface are at 300 K, without spin–orbit coupling. The plasma frequency is Drude's, unscreened. All electrons are taken to have one mean free path λ, which isn't calculated. Correlations that make electrons heavier are left out."], "values": {"plasma_frequency_eV": 6.45, "rms_fermi_velocity_1e5_m_per_s": 10.2, "resistivity_times_mean_free_path_1e-16_ohm_m2": 12.7, "lowest_plasma_frequency_eV": 6.32, "highest_plasma_frequency_eV": 6.6, "resistivity_times_mean_free_path_along_best_axis_1e-16_ohm_m2": 12.3, "resistivity_times_mean_free_path_along_worst_axis_1e-16_ohm_m2": 13.3}, "structure": {"cell": {"a": 9.564, "b": 9.639, "c": 5.048, "beta": 116.23}, "sites": [["Ag", "2a", 0, 0, 0], ["Ag", "4i", 0.4135, 0, 0.188], ["Ag", "8j", 0.1681, 0.2446, 0.1645], ["Au", "4i", 0.246, 0, 0.556], ["In", "4h", 0, 0.1989, 0.5]], "relaxed_in": "r²SCAN", "starting_structure": "a calculated one from the Alexandria database"}, "ground_state": {"method": "r²SCAN", "program": "dft", "energy_above_hull_meV_per_atom": 97, "magnetic_order": "none"}, "notes_on_the_results": {"notes": ["The plasma frequency is 6.60 eV at 10° from a, 6.41 along b and 6.32 at 10° from the normal to the ab plane, with a root mean square of 6.45. On their own k-mesh, these sums have 0.29 states per eV and atom at the Fermi level.", "The resistivity times λ is 12.3 × 10⁻¹⁶ Ω m² at 13° from a, 12.6 along b and 13.3 at 13° from the normal to the ab plane, with a harmonic mean of 12.7."]}, "run_times": {"this_property": ["r²SCAN single point with band energies, 10 runs (11 atoms, 224 k-points): from 15 s (bands at 114 k-points) to 35 s (bands at 320 k-points) on 16 vCPUs, summing to 4.3 min.", "BoltzTraP2, band interpolation and Boltzmann transport, 4 runs (11 atoms): from 10 s (5 bands, 114 irreducible k-points) to 25 s (7 bands, 2,076 irreducible k-points) on 4 vCPUs (AMD EPYC), summing to 59 s.", "Together these used 74 vCPU-minutes."]}}